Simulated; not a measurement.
{"formula": "Ca2Ti2O5Se2", "space_group": "C2/m", "property": "electric field gradients and quadrupole couplings", "method": {"name": "r²SCAN", "program": "dft", "known_error": "In our tests on 74 crystals, 83 quadrupole couplings of various elements lay typically 10% from the measured ones, and within 25% four times in five, though small ones can be far off."}, "notes": ["The gradients are for atoms at rest. Vzz is the tensor's principal value of largest size. A coupling is the size of eQVzz/h, for the isotope's tabulated quadrupole moment Q (Stone, IAEA, INDC(NDS)-0833, 2021). A site's number counts its element's sites in the structure's order."], "caution": "Some of these results are doubtful; see the notes after them.", "structure": {"cell": {"a": 5.333, "b": 5.327, "c": 12.468, "beta": 92.86}, "sites": [["Ca", "4i", 0.455, 0, 0.6976], ["Ti", "4i", 0.0169, 0, 0.1439], ["O", "2a", 0, 0, 0], ["O", "8j", 0.2283, 0.2518, 0.8133], ["Se", "4i", 0.0652, 0, 0.4119]], "relaxed_in": "r²SCAN", "starting_structure": "a calculated one from the Alexandria database"}, "values": {"sites": {"Ca": {"Vzz_1e21_V_per_m2": 0.61, "asymmetry": 0.82, "isotope": "43Ca", "quadrupole_coupling_size_MHz": 0.603, "highest_NQR_line_MHz": 0.12}, "Ti": {"Vzz_1e21_V_per_m2": 3.67, "asymmetry": 0.01, "Vzz_axis": "along c (towards a neighbouring O)", "isotope": "49Ti", "quadrupole_coupling_size_MHz": 21.9, "highest_NQR_line_MHz": 4.69}, "O1": {"Vzz_1e21_V_per_m2": 2.63, "asymmetry": 0.0, "isotope": "17O", "quadrupole_coupling_size_MHz": 1.63, "highest_NQR_line_MHz": 0.488}, "O2": {"Vzz_1e21_V_per_m2": -4.31, "asymmetry": 0.99, "isotope": "17O", "quadrupole_coupling_size_MHz": 2.67, "highest_NQR_line_MHz": 0.707}, "Se": {"Vzz_1e21_V_per_m2": 62.9, "asymmetry": 0.05}}}, "ground_state": {"method": "r²SCAN", "program": "dft", "energy_above_hull_meV_per_atom": 102, "magnetic_order": "none"}, "notes_on_the_results": {"notes": ["Where the asymmetry is near 1, Vzz's sign and axis say little.", "The remaining notes are on the crystal's structure and ground state.", "In r²SCAN, a gap as narrow as this crystal's is often half the real one, or less."]}, "run_times": {"this_property": ["r²SCAN single point with electric field gradients (11 atoms, 256 k-points): 19 s on 4 vCPUs (AMD EPYC)."]}}